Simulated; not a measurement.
{"formula": "Na2Ag2US4", "space_group": "C2/m", "property": "electric field gradients and quadrupole couplings", "method": {"name": "r²SCAN", "program": "dft", "known_error": "In our tests on 74 crystals, none a known magnet or with a U, 83 quadrupole couplings lay typically 10% from the measured ones, but small ones can be far off, and in four salts with nearly degenerate d orbitals Fe's Mössbauer splittings were mostly 1.6 to 3 times too large."}, "notes": ["The gradients are for atoms at rest. Vzz is the tensor's principal value of largest size. A coupling is the size of eQVzz/h, for the isotope's tabulated quadrupole moment Q (Stone, IAEA, INDC(NDS)-0833, 2021). A site's number counts its element's sites in the structure's order.", "Spin–orbit coupling is left out, which can move the gradients at and beside U. In our tests it moved some heavy elements' by next to nothing, and Bi's in Bi₂Se₃ by over half.", "The gradients are those of the magnetic state, whose order, uneven filling of the orbitals or slight distortion can give a site a gradient or an asymmetry that the structure's symmetry forbids. Where it makes a site's atoms differ, the largest is given. An NQR line leaves out the hyperfine field of that order, which would split it.", "The remaining notes are on the crystal's structure and ground state.", "A partly filled 5f shell has several states in r²SCAN, and a calculation can end in one that is up to 0.1 eV per atom above the lowest, with another gap and another ranking of the magnetic orders.", "The ground state's moments on uranium are the spins alone, without the orbital moments that spin–orbit coupling brings. The real moments on uranium, and their order, may be quite different, or they may vanish.", "r²SCAN puts the filled 5f levels of uranium too high and the empty ones too low, so the real gap may be much wider than r²SCAN's.", "With spin–orbit coupling a gap in r²SCAN is usually too narrow, so it needn't be nearer the real one than the gap without.", "r²SCAN can choose the wrong magnetic order, or give one to a crystal that really has none."], "caution": "The crystal's structure or ground state is in some doubt; see the notes after the results.", "values": {"sites": {"Na": {"Vzz_1e21_V_per_m2": 0.95, "asymmetry": 0.15, "Vzz_axis": "at 83° to its shortest bond (to S)", "isotope": "23Na", "quadrupole_coupling_size_MHz": 2.39, "highest_NQR_line_MHz": 1.2}, "Ag": {"Vzz_1e21_V_per_m2": -3.61, "asymmetry": 0.47}, "U": {"Vzz_1e21_V_per_m2": null}, "S1": {"Vzz_1e21_V_per_m2": 5.54, "asymmetry": 0.48, "isotope": "33S", "quadrupole_coupling_size_MHz": 9.29, "highest_NQR_line_MHz": 4.82}, "S2": {"Vzz_1e21_V_per_m2": 4.91, "asymmetry": 0.16, "isotope": "33S", "quadrupole_coupling_size_MHz": 8.25, "highest_NQR_line_MHz": 4.14}}}, "structure": {"cell": {"a": 14.998, "b": 4.048, "c": 7.588, "beta": 118.95}, "sites": [["Na", "4i", 0.1519, 0, 0.5465], ["Ag", "4i", 0.3256, 0, 0.0454], ["U", "2a", 0, 0, 0], ["S", "4i", 0.2078, 0, 0.2094], ["S", "4i", 0.486, 0, 0.7418]], "relaxed_in": "r²SCAN", "starting_structure": "a calculated one from the Alexandria database"}, "ground_state": {"method": "r²SCAN", "program": "dft", "energy_above_hull_meV_per_atom": 42, "magnetic_order": "ferromagnetic", "kind_of_order_is_decided_in_this_method": false}, "notes_on_the_results": {"notes": ["In 10²¹ V/m², Vzz comes out as +13.3 (asymmetry 0.40) at U. That isn't given as a value, since the f shell may be partly filled, and this calculation can't be relied on for which of its orbitals are filled.", "The remaining notes are on the crystal's structure and ground state.", "The magnetic order is undecided, since the lowest states are too close to rank with confidence.", "The magnetic order is in doubt, since the runs that ranked the orders may have filled the orbitals differently."]}, "run_times": {"this_property": ["r²SCAN single point with electric field gradients (9 atoms, 200 k-points, spin-polarised): 39 s on 16 vCPUs (Intel Xeon)."]}}